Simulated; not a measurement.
{"material": "amorphous SiO₂/largely crystalline HfO₂ with an oxide layer of 75% B and 25% Ba", "family": "dipole layers between amorphous silica and largely crystalline hafnia", "design": {"dopant": "B", "codopant": "Ba", "share": 25}, "added_cations_1e14_per_cm2": {"B": 5.44, "Ba": 1.81}, "method": "Learned potentials made this structure. NEP89 quenched the two films, and PET-MAD relaxed them, and then, with every mass set to 25 u, melted the middle of the stack at 5000 K, held it at 3200 K for 4.5 ps, cooled it to 1400 K in 9 ps and then to 100 K, and relaxed it. r²SCAN at 500 eV (PAW, Γ point, dipole correction) then relaxed it for up to 12 steps, towards 0.12 eV/Å. Atoms tagged 0 stayed where the potentials put them, and those tagged 2 moved as one body. The undoped stacks' and crystalline oxides' values were calculated beforehand in the DFT code, with the same PAW files. A threshold shift is the vacuum step of a blank, which is the same stack with a layer of HfO₂, less this stack's.", "check_against_measurements": "This method missed its check: for six elements, differences between mean shifts were 0.32 V off, where 0.25 was allowed and predicting no change gives 0.44. That supports a large change's direction, and not its size. The other quantities are unchecked. No measured shift was compared for B. No measured shift was compared for Ba.", "limits": "There is no silicon channel, gate metal or fixed charge, and the layer was put at the interface by hand. The potentials have no explicit long-range electrostatics. PET-MAD's energies favour large dipoles more than r²SCAN's do, so it probably exaggerates differences between layers. The slab's free faces can set its gap. The melt's height is fixed by an assumed volume for each oxide, which the added thickness mostly repeats.", "note": "This is one small glass. Its step scatters from glass to glass by 0.6 to 1.2 V, depending on the layer, so only the mean of many is a prediction. A state's shares are as the DFT code divides it among the atoms, and another division would give other shares.", "zero_of_the_shifts": "The blank only adds HfO₂ to HfO₂, which should shift nothing, yet its vacuum step lies 0.26 ± 0.05 V from that of the stack with no layer, for an unknown cause. So the zero of these shifts is unsure by about that much, and those from the blank were mostly more negative than the measured ones.", "threshold_shift_of_all_cells_V": {"mean": -0.662, "standard_error": 0.083, "cells": 128, "mean_from_the_stack_with_no_layer": -0.397}, "r2SCAN": {"vacuum_step_hafnia_less_silica_eV": -0.813, "slab_gap_eV": 4.257, "highest_filled_state_shares": {"Si": 0.0, "O": 0.95, "Hf": 0.02, "B": 0.02, "Ba": 0.01}, "lowest_empty_state_shares": {"Si": 0.0, "O": 0.4, "Hf": 0.6, "B": 0.0, "Ba": 0.0}, "threshold_shift_V": -0.039, "largest_force_left_eV_per_angstrom": 1.078, "dopants": {"B": {"effective_coordination_number": 2.74, "oxygen_bond_angstrom": 1.351, "share_of_its_oxygens_on_Si": 0.12, "share_of_its_oxygens_on_Hf": 0.69}, "Ba": {"effective_coordination_number": 7.13, "oxygen_bond_angstrom": 2.777, "share_of_its_oxygens_on_Si": 0.24, "share_of_its_oxygens_on_Hf": 0.59}}, "Si_O_Si_bridges": 47, "oxygens_on_one_Si": 2, "O_O_bonds": 0}, "structure_from_the_learned_potentials": {"cell_angstrom": [10.5, 10.5, 29.0], "elements": "Si O Si O O O O O O Si O O O O Si Si O Si O Si O O O O Si O Si Si O O Si O O Si Si Si O O O Si O Si O O O Si Si Si Si O O O O O O O O O O O Si Si O O Si O O Si O O O O O O O Hf Hf O O Hf O O O Hf O O Hf O Hf O O Hf O Hf O O Hf Hf O O Hf O O Hf O O O O Hf Hf Hf O O O O O Hf O Hf O O O O O O O O Hf Hf O O O Hf Hf Hf O O O O O O Hf Hf O O B O O B Ba B O O O Ba O O B B O O O B", "tags": "0001010000110101000111100111100111110110010100100001100100011101111000111121211111212121212121111122121121212222111221222221121112212212122212221111111111111111111", "positions_angstrom": [[9.522, 5.212, 6.476], [1.116, 10.161, 7.687], [8.882, 2.516, 6.469], [1.551, 10.071, 11.749], [2.77, 6.05, 5.644], [8.171, 3.275, 12.375], [8.828, 3.955, 5.692], [6.67, 3.954, 9.042], [2.35, 8.626, 5.762], [1.227, 9.735, 6.097], [0.286, 7.83, 12.472], [9.724, 5.427, 12.446], [7.623, 1.512, 6.202], [4.591, 8.299, 10.115], [9.323, 7.994, 6.416], [3.368, 4.44, 9.215], [2.025, 3.406, 5.381], [4.542, 7.228, 8.927], [2.175, 1.933, 7.432], [2.788, 0.468, 11.165], [8.412, 1.207, 10.732], [0.774, 1.831, 9.578], [2.532, 2.006, 11.558], [5.944, 7.46, 8.108], [6.15, 8.318, 6.728], [4.153, 10.327, 11.744], [9.518, 6.928, 11.949], [10.282, 8.107, 9.449], [2.84, 0.325, 9.54], [8.635, 5.38, 7.844], [1.447, 2.0, 5.975], [7.364, 9.418, 10.876], [6.103, 2.215, 11.011], [7.223, 8.739, 12.387], [9.406, 4.047, 11.708], [1.391, 2.828, 10.731], [1.71, 0.561, 5.254], [4.248, 3.123, 9.482], [5.639, 8.36, 12.58], [3.375, 7.465, 6.212], [9.518, 6.581, 5.634], [7.445, 1.91, 11.881], [7.717, 8.217, 6.308], [4.232, 5.77, 9.584], [3.365, 7.484, 7.837], [2.111, 4.739, 6.357], [1.52, 8.449, 11.622], [8.258, 4.146, 8.819], [6.875, 0.624, 7.368], [3.033, 4.495, 7.653], [9.944, 7.774, 7.922], [7.774, 9.496, 13.7], [0.198, 3.102, 11.745], [5.924, 9.937, 6.82], [8.842, 2.826, 8.067], [9.789, 9.595, 9.874], [4.935, 7.755, 5.757], [0.576, 4.932, 6.856], [10.242, 9.147, 5.728], [1.311, 8.034, 10.042], [8.351, 10.315, 9.887], [5.777, 2.672, 9.486], [5.98, 1.523, 8.361], [9.469, 7.029, 10.332], [4.376, 8.716, 11.646], [9.038, 4.347, 10.18], [8.065, 7.373, 12.452], [1.67, 0.915, 8.584], [10.326, 1.927, 6.097], [8.086, 10.448, 8.214], [2.026, 4.197, 10.112], [2.998, 7.994, 12.167], [7.179, 1.177, 13.278], [8.498, 9.04, 19.591], [1.422, 4.702, 23.742], [1.488, 10.354, 18.282], [8.427, 6.146, 22.211], [10.058, 3.994, 17.956], [2.664, 5.848, 14.135], [10.154, 7.868, 19.719], [9.994, 6.619, 18.038], [1.333, 1.178, 20.062], [6.67, 2.311, 21.736], [10.215, 2.524, 19.542], [1.415, 2.258, 23.679], [6.642, 1.244, 18.073], [3.171, 3.554, 23.318], [1.314, 6.414, 19.98], [6.672, 3.561, 23.322], [1.563, 3.687, 19.461], [4.925, 9.952, 23.738], [3.252, 2.534, 19.656], [10.169, 7.554, 21.721], [3.159, 7.724, 19.592], [8.401, 1.135, 19.955], [1.366, 8.961, 19.82], [8.242, 0.056, 18.156], [4.909, 10.395, 18.256], [6.675, 10.281, 21.925], [8.428, 9.958, 23.736], [6.67, 2.569, 19.645], [3.175, 5.025, 21.926], [3.898, 3.448, 17.734], [6.664, 7.936, 19.606], [10.172, 10.28, 21.914], [4.967, 6.449, 20.059], [3.17, 2.304, 21.73], [3.185, 6.166, 18.211], [4.925, 0.895, 22.216], [10.175, 8.807, 23.304], [1.423, 0.892, 22.203], [10.164, 2.308, 21.724], [6.686, 6.548, 18.137], [1.91, 0.195, 16.222], [8.442, 6.446, 20.071], [8.423, 2.266, 23.688], [4.925, 6.143, 22.215], [4.894, 3.737, 19.978], [3.176, 8.806, 23.308], [6.685, 7.559, 21.729], [3.179, 7.552, 21.726], [3.177, 10.277, 21.918], [4.919, 4.704, 23.746], [1.953, 4.058, 16.627], [4.912, 8.946, 19.799], [1.424, 7.51, 23.674], [4.988, 1.161, 20.05], [1.28, 5.256, 18.091], [8.406, 5.108, 18.423], [8.435, 7.515, 23.686], [6.674, 5.031, 21.932], [6.701, 4.01, 18.206], [8.423, 0.899, 22.21], [1.424, 6.138, 22.207], [4.971, 5.13, 18.426], [4.918, 2.261, 23.692], [8.492, 3.64, 19.908], [4.93, 7.511, 23.684], [8.424, 4.709, 23.743], [10.174, 5.025, 21.922], [3.136, 2.173, 15.816], [6.68, 8.808, 23.314], [10.17, 3.555, 23.314], [1.426, 9.952, 23.729], [0.899, 4.063, 14.117], [3.024, 3.231, 16.675], [4.342, 0.099, 16.256], [8.295, 0.604, 15.409], [3.169, 0.79, 16.118], [3.549, 7.706, 15.54], [0.205, 7.565, 17.194], [1.199, 6.972, 16.564], [10.442, 8.855, 17.596], [3.13, 1.05, 18.341], [0.035, 2.165, 15.431], [5.406, 5.861, 16.354], [3.156, 8.999, 18.026], [6.69, 6.038, 16.712], [7.762, 0.288, 14.226], [10.157, 1.051, 18.022], [6.64, 9.235, 17.935], [7.902, 5.607, 16.402], [1.776, 4.959, 14.146]]}, "structure_after_r2SCAN": {"cell_angstrom": [10.5, 10.5, 29.0], "elements": "Si O Si O O O O O O Si O O O O Si Si O Si O Si O O O O Si O Si Si O O Si O O Si Si Si O O O Si O Si O O O Si Si Si Si O O O O O O O O O O O Si Si O O Si O O Si O O O O O O O Hf Hf O O Hf O O O Hf O O Hf O Hf O O Hf O Hf O O Hf Hf O O Hf O O Hf O O O O Hf Hf Hf O O O O O Hf O Hf O O O O O O O O Hf Hf O O O Hf Hf Hf O O O O O O Hf Hf O O B O O B Ba B O O O Ba O O B B O O O B", "tags": "0001010000110101000111100111100111110110010100100001100100011101111000111121211111212121212121111122121121212222111221222221121112212212122212221111111111111111111", "positions_angstrom": [[9.522, 5.212, 6.476], [1.116, 10.161, 7.687], [8.882, 2.516, 6.469], [1.523, 10.074, 11.75], [2.77, 6.05, 5.644], [8.085, 3.285, 12.3], [8.828, 3.955, 5.692], [6.67, 3.954, 9.042], [2.35, 8.626, 5.762], [1.227, 9.735, 6.097], [0.282, 7.802, 12.464], [9.739, 5.359, 12.464], [7.623, 1.512, 6.202], [4.568, 8.357, 10.053], [9.323, 7.994, 6.416], [3.347, 4.447, 9.222], [2.025, 3.406, 5.381], [4.542, 7.228, 8.927], [2.175, 1.933, 7.432], [2.766, 0.462, 11.16], [8.408, 1.204, 10.667], [0.796, 1.835, 9.593], [2.501, 1.983, 11.595], [5.944, 7.46, 8.108], [6.15, 8.318, 6.728], [4.142, 10.337, 11.734], [9.544, 6.862, 11.945], [10.301, 8.086, 9.449], [2.843, 0.326, 9.54], [8.635, 5.38, 7.844], [1.447, 2.0, 5.975], [7.378, 9.378, 10.805], [6.072, 2.168, 10.988], [7.237, 8.654, 12.275], [9.358, 4.018, 11.688], [1.378, 2.842, 10.777], [1.71, 0.561, 5.254], [4.237, 3.134, 9.48], [5.644, 8.334, 12.466], [3.375, 7.465, 6.212], [9.518, 6.581, 5.634], [7.434, 1.889, 11.814], [7.717, 8.217, 6.308], [4.21, 5.782, 9.594], [3.365, 7.484, 7.837], [2.111, 4.739, 6.357], [1.501, 8.453, 11.62], [8.258, 4.146, 8.819], [6.875, 0.624, 7.368], [3.033, 4.495, 7.653], [9.944, 7.774, 7.922], [7.789, 9.376, 13.6], [0.091, 2.984, 11.743], [5.924, 9.937, 6.82], [8.842, 2.826, 8.067], [9.806, 9.576, 9.87], [4.935, 7.755, 5.757], [0.576, 4.932, 6.856], [10.242, 9.147, 5.728], [1.331, 8.04, 10.037], [8.373, 10.301, 9.854], [5.763, 2.675, 9.477], [5.98, 1.523, 8.361], [9.529, 6.977, 10.326], [4.359, 8.735, 11.581], [9.075, 4.35, 10.156], [8.044, 7.272, 12.352], [1.67, 0.915, 8.584], [10.326, 1.927, 6.097], [8.086, 10.448, 8.214], [1.994, 4.19, 10.101], [2.994, 8.016, 12.132], [7.303, 1.092, 13.184], [9.151, 9.1, 18.561], [2.049, 4.782, 22.79], [2.1, 10.421, 17.336], [9.054, 6.227, 21.26], [10.712, 4.035, 16.976], [3.974, 5.711, 13.218], [10.796, 7.946, 18.76], [10.654, 6.667, 17.095], [1.97, 1.253, 19.117], [7.298, 2.392, 20.784], [10.833, 2.563, 18.584], [2.043, 2.339, 22.728], [7.196, 1.329, 17.179], [3.798, 3.635, 22.367], [1.96, 6.474, 19.022], [7.299, 3.642, 22.371], [2.207, 3.75, 18.493], [5.552, 10.033, 22.787], [3.887, 2.601, 18.712], [10.796, 7.634, 20.77], [3.794, 7.788, 18.663], [9.037, 1.248, 19.0], [1.992, 9.043, 18.902], [8.818, 0.16, 17.122], [5.521, 10.468, 17.366], [7.302, 10.362, 20.974], [9.055, 10.039, 22.785], [7.316, 2.653, 18.714], [3.802, 5.106, 20.975], [4.562, 3.513, 16.782], [7.319, 8.009, 18.647], [10.799, 10.361, 20.963], [5.614, 6.52, 19.105], [3.797, 2.384, 20.779], [3.833, 6.238, 17.252], [5.552, 0.976, 21.265], [10.802, 8.888, 22.353], [2.05, 0.973, 21.252], [10.791, 2.388, 20.773], [7.354, 6.626, 17.172], [2.571, 0.268, 15.275], [9.073, 6.527, 19.12], [9.05, 2.346, 22.736], [5.552, 6.224, 21.264], [5.523, 3.811, 19.04], [3.804, 8.887, 22.357], [7.312, 7.64, 20.778], [3.806, 7.633, 20.774], [3.804, 10.358, 20.966], [5.546, 4.785, 22.795], [2.634, 4.13, 15.635], [5.55, 9.011, 18.878], [2.052, 7.591, 22.723], [5.582, 1.235, 19.126], [1.923, 5.303, 17.152], [9.07, 5.179, 17.476], [9.062, 7.596, 22.735], [7.301, 5.112, 20.981], [7.356, 4.087, 17.28], [9.05, 0.98, 21.258], [2.051, 6.219, 21.256], [5.622, 5.19, 17.491], [5.545, 2.342, 22.741], [9.149, 3.739, 18.958], [5.557, 7.592, 22.733], [9.052, 4.79, 22.792], [10.801, 5.106, 20.971], [3.801, 2.231, 14.869], [7.307, 8.889, 22.363], [10.798, 3.636, 22.363], [2.053, 10.033, 22.778], [2.069, 4.154, 12.882], [3.711, 3.301, 15.72], [5.005, 0.15, 15.331], [8.792, 0.485, 15.044], [3.838, 0.84, 15.198], [4.23, 7.678, 14.857], [0.883, 7.568, 16.216], [1.805, 6.92, 15.529], [11.2, 8.866, 16.608], [3.747, 1.133, 17.374], [0.975, 2.364, 14.447], [6.078, 5.846, 15.433], [3.782, 9.067, 17.117], [7.358, 6.068, 15.767], [7.967, 0.184, 14.008], [10.809, 1.104, 17.072], [7.225, 9.307, 16.988], [8.575, 5.658, 15.442], [3.028, 4.928, 13.058]]}, "run_times": ["melt and quench of 2 cells with the learned potential PET-MAD, 64 runs (163 atoms): 2,264 to 5,945 s each on 4 vCPUs (AMD EPYC, Intel Xeon).", "r²SCAN relaxation, 128 runs (163 atoms): 100 to 1,123 s each on 16 vCPUs (AMD EPYC, Intel Xeon).", "HSE06 single point, 4 runs (163 atoms): 363 to 443 s each on 16 vCPUs (AMD EPYC)."]}